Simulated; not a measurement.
{"formula": "C4H2N3O4Rb", "space_group": "P2_1/c", "property": "Bader charges", "method": {"name": "r²SCAN+rVV10, with Bader's analysis of the density", "program": "our DFT code", "known_error": "In our tests on over 100 crystals, our DFT code's and VASP's mean charges of an element differed by 0.01 e in the median, and by about 0.3 e at most, in perchlorates, where our DFT code's match a calculation with all the electrons."}, "notes": ["Sites are numbered by element in the order of the structure's list, and are given only where an element's atoms differ by 0.05 e or more.", "A Bader charge is not an oxidation state: in a salt it's usually smaller, and in an alloy it also counts how the atoms share the space.", "Our own script averages the atoms' charges, and gives any maximum of the density on a bond between two like atoms of a non-metal or metalloid to those atoms.", "The remaining notes are on the crystal's structure and ground state.", "The gap in r²SCAN+rVV10 is typically 20 to 30% too narrow, by our tests."], "caution": "The crystal's structure or ground state is in some doubt; see the notes after the results.", "structure": {"cell": {"a": 8.344, "b": 10.275, "c": 7.372, "beta": 96.53}, "sites": [["Rb", "4e", 0.1526, 0.1523, 0.4086], ["C", "4e", 0.1754, 0.5053, 0.4283], ["C", "4e", 0.2247, 0.6401, 0.4758], ["C", "4e", 0.3556, 0.6883, 0.5898], ["C", "4e", 0.4894, 0.6282, 0.7129], ["O", "4e", 0.0716, 0.02, 0.8031], ["O", "4e", 0.2485, 0.087, 0.03], ["O", "4e", 0.4055, 0.2, 0.7104], ["O", "4e", 0.4808, 0.5043, 0.7309], ["N", "4e", 0.1371, 0.7423, 0.4027], ["N", "4e", 0.206, 0.6499, 0.9659], ["N", "4e", 0.3376, 0.6821, 0.0767], ["H", "4e", 0.3464, 0.0516, 0.1167], ["H", "4e", 0.408, 0.6096, 0.1449]], "relaxed_in": "r²SCAN+rVV10", "starting_structure": "a measured one from the Crystallography Open Database"}, "values": {"mean_charges_e": {"Rb": 0.9, "C": 1.12, "O": -1.25, "N": -0.53, "H": 0.61}, "charges_of_unlike_sites_e": {"C1": 1.73, "C2": 0.48, "C3": 0.46, "C4": 1.81, "N1": -0.64, "N2": -0.1, "N3": -0.86, "H1": 0.66, "H2": 0.57}, "mean_basin_volumes_Å3": {"Rb": 26.0, "C": 6.3, "O": 16.1, "N": 12.6, "H": 1.6}}, "ground_state": {"method": "r²SCAN+rVV10", "program": "our DFT code", "energy_above_hull_meV_per_atom": 175, "magnetic_order": "none"}, "notes_on_the_results": {"notes": ["The remaining notes are on the crystal's structure and ground state.", "Its volume ends 6% smaller than in the measured structure from which it began."]}, "run_times": {"this_property": ["Our DFT code, r²SCAN+rVV10 single point with Bader charges (56 atoms, 60 k-points): 31 s on 16 vCPUs (AMD EPYC)."]}}